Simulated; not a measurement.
{"formula": "Mn3Si", "space_group": "Pmm2", "property": "electric field gradients and quadrupole couplings", "method": {"name": "r²SCAN", "program": "dft", "known_error": "In our tests on 74 crystals, none a known magnet or with a U, 83 quadrupole couplings lay typically 10% from the measured ones, but small ones can be far off, and in four salts with nearly degenerate d orbitals Fe's Mössbauer splittings were mostly 1.6 to 3 times too large."}, "notes": ["The gradients are for atoms at rest. Vzz is the tensor's principal value of largest size. A coupling is the size of eQVzz/h, for the isotope's tabulated quadrupole moment Q (Stone, IAEA, INDC(NDS)-0833, 2021). A site's number counts its element's sites in the structure's order.", "The gradients are those of the magnetic state, whose order, uneven filling of the orbitals or slight distortion can give a site a gradient or an asymmetry that the structure's symmetry forbids. Where it makes a site's atoms differ, the largest is given. An NQR line leaves out the hyperfine field of that order, which would split it.", "The remaining notes are on the crystal's structure and ground state.", "Another structure of this formula, one from the Materials Project in space group I4mm, lies 59 meV per atom below the crystal.", "r²SCAN can give a metal moments that are too large, or that the real one lacks, and can choose the wrong order.", "r²SCAN's large moments on Mn made several metals' volumes over 5% too large in our tests."], "caution": "Some of these results are doubtful; see the notes after them.", "values": {"sites": {"Mn1": {"Vzz_1e21_V_per_m2": 2.12, "asymmetry": 0.27, "Vzz_axis": "along b (towards a neighbouring Si)", "isotope": "55Mn", "quadrupole_coupling_size_MHz": 16.9, "highest_NQR_line_MHz": 4.99}, "Mn2": {"Vzz_1e21_V_per_m2": -2.81, "asymmetry": 0.3, "Vzz_axis": "at 27° to its shortest bond (to Mn)", "isotope": "55Mn", "quadrupole_coupling_size_MHz": 22.4, "highest_NQR_line_MHz": 6.6}, "Si": {"Vzz_1e21_V_per_m2": 3.24, "asymmetry": 0.12}}}, "structure": {"cell": {"a": 3.509, "b": 5.311, "c": 2.782}, "sites": [["Mn", "1a", 0, 0, 0], ["Mn", "2h", 0.5, 0.2587, 0.4563], ["Si", "1b", 0, 0.5, 0.953]], "relaxed_in": "r²SCAN", "starting_structure": "a calculated one from the Alexandria database"}, "ground_state": {"method": "r²SCAN", "program": "dft", "energy_above_hull_meV_per_atom": 121, "magnetic_order": "antiferromagnetic"}, "notes_on_the_results": {"notes": ["By Löwdin's projections, Mn1's d orbitals hold 5.68 electrons, and dxy + dx²−y² − (dxz + dyz)/2 − dz² is +0.05, with z along the axis of Vzz; Mn2's d orbitals hold 5.79 electrons, and dxy + dx²−y² − (dxz + dyz)/2 − dz² is −0.06, with z along the axis of Vzz. These counts move charge from anions to cations, so they compare only between sites with like neighbours, and to about 0.03 electron. A positive imbalance makes Vzz more positive, but uneven p orbitals, which aren't counted, often outweigh it.", "At Si, a coarser mesh of k-points may change the gradient by up to a quarter, or by 0.04 × 10²¹ V/m² where it is small.", "The remaining notes are on the crystal's structure and ground state.", "The crystal's relaxation began in space group P4/mmm with 4 atoms in the primitive cell, and didn't keep that symmetry.", "The crystal lies 121 meV per atom above another structure of this formula, one from our own calculations in space group I4/mmm."]}, "run_times": {"this_property": ["r²SCAN single point with electric field gradients, 2 runs (8 atoms, spin-polarised): 67 s (3,888 k-points) and 77 s (1,728 k-points) on 16 vCPUs.", "r²SCAN single point (8 atoms, 840 k-points, spin-polarised): 68 s on 16 vCPUs (Intel Xeon).", "Together these used 57 vCPU-minutes."]}}